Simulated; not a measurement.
{"formula": "TiPt3Cu2", "space_group": "Cmmm", "property": "relaxed structure and formation energy", "method": {"name": "r²SCAN", "program": "our DFT code", "known_error": "On alloys and other crystals with few anions or none in our tests, it missed measured formation enthalpies by 0.05 eV per atom and volumes by 1.5% on average. Its competing phases and elements may have used one too. Put on one zero, their energies agreed within 0.13 meV per atom in nine of ten, but about one magnetic run in fifty ended in another state."}, "notes": ["A learned potential took the relaxation's first steps, and DFT finished it. No distortion of lower symmetry was looked for, except any that an order of spins or orbitals brings, so the crystal may be unstable against one.", "The values with spin–orbit coupling rest on a further run, with no atom moved. All the others leave it out. In our tests on six compounds, our DFT code and VASP differed by 0.01 eV per atom on average in the coupling's effect on the formation energy.", "The hull is built from a list of measured and predicted phases of these elements, in the same method. Most of those were relaxed by a learned potential and then loosely by DFT, which in a few left the potential's cell as it was.", "In our tests the cohesive energies of 22 transition metals missed by 0.4 eV per atom on average, and a compound carries its elements' errors in proportion.", "The states at the Fermi level are averaged over about 0.1 eV.", "A label such as Pt1 counts that element's sites, in the structure's order.", "The formation energy is relative to ω-Ti (lower in r²SCAN than its usual form), fcc Pt and fcc Cu.", "Our list of phases has no other structure of this formula, so none was compared."], "values": {"formation_energy_eV_per_atom": -0.618, "energy_above_hull_meV_per_atom": 16, "cohesive_energy_eV_per_atom": 5.54, "band_gap_eV": 0.0, "states_at_fermi_level_per_eV_per_atom": 0.38, "unenhanced_sommerfeld_coefficient_mJ_per_K2_per_mol_of_atoms": 0.9, "density_g_per_cm3": 15.06, "volume_Å3_per_atom": 13.97, "magnetic_order": "none", "formation_energy_with_spin_orbit_eV_per_atom": -0.6, "band_gap_with_spin_orbit_eV": 0.0, "states_at_fermi_level_with_spin_orbit_per_eV_per_atom": 0.38, "dimensions_of_bonding": 3, "is_polar": false, "nearest_neighbours_Å": {"Pt–Cu": 2.66, "Ti–Pt": 2.67}, "neighbours": {"Ti": "8 Pt at 2.67 Å and 4 Cu at 2.78 Å [cuboctahedron]", "Pt1": "4 Cu at 2.66 Å, 4 Ti at 2.67 Å and 4 Pt at 2.78 Å [cuboctahedron]", "Pt2": "2 Ti at 2.67 Å, 6 Cu (4 at 2.67 and 2 at 2.68 Å) and 4 Pt at 2.78 Å [cuboctahedron]", "Cu": "8 Pt (2 at 2.66, 4 at 2.67 and 2 at 2.68 Å), 2 Ti at 2.78 Å and 2 Cu at 2.79 Å [cuboctahedron]"}, "shortest_distances_of_other_pairs_Å": {"Ti–Ti": 3.61}, "lowest_mixture_of_other_formulas": [{"formula": "TiPt2Cu", "space_group": "I4/mmm", "share_of_atoms": 0.333, "formation_energy_eV_per_atom": -0.822, "structure_is_from": "Alexandria"}, {"formula": "PtCu3", "space_group": "P4/mmm", "share_of_atoms": 0.333, "formation_energy_eV_per_atom": -0.16, "structure_is_by_analogy": true}, {"formula": "TiPt3", "space_group": "P-3m1", "share_of_atoms": 0.333, "formation_energy_eV_per_atom": -0.921, "structure_is_from": "the Materials Project"}], "energy_above_that_mixture_meV_per_atom": 16}, "structure": {"cell": {"a": 3.933, "b": 11.79, "c": 3.615}, "sites": [["Ti", "2a", 0, 0, 0], ["Pt", "2c", 0.5, 0, 0.5], ["Pt", "4j", 0, 0.1666, 0.5], ["Cu", "4i", 0, 0.3339, 0]], "relaxed_in": "r²SCAN", "before_relaxation": {"source": "a calculated one from the Alexandria database", "space_group": "Cmmm", "cell": {"a": 3.958, "b": 11.883, "c": 3.661}, "sites": [["Ti", "2a", 0, 0, 0], ["Pt", "2c", 0.5, 0, 0.5], ["Pt", "4j", 0, 0.1662, 0.5], ["Cu", "4i", 0, 0.3341, 0]]}}, "notes_on_the_results": {"notes": ["The relaxed crystal is itself among the listed phases, one from Alexandria.", "No lower state came from starting with parallel or opposed spins."]}, "run_times": {"relaxation_and_ground_state": ["The learned potential PET-MAD, first guess at the structure, which DFT may not use (6 atoms): 13 s on 4 vCPUs (AMD EPYC).", "Our DFT code, r²SCAN single point, 10 runs: from 8 s (6 atoms, 400 k-points, light settings) to 19 s (12 atoms, 200 k-points, spin-polarised, light settings) on 4 vCPUs (AMD EPYC), summing to 2.4 min.", "Our DFT code, r²SCAN single point, 2 runs (12 atoms, spin-polarised, light settings): 14 s (200 k-points) and 16 s (240 k-points) on 16 vCPUs (AMD EPYC).", "Our DFT code, r²SCAN relaxation (6 atoms, 448 k-points, 5 steps): 16 s on 4 vCPUs (AMD EPYC).", "Our DFT code, r²SCAN relaxation (6 atoms, 972 k-points, 4 steps): 12 s on 16 vCPUs (AMD EPYC).", "Our DFT code, r²SCAN single point with band energies (6 atoms, 540 k-points, bands at 375 k-points): 22 s on 4 vCPUs (AMD EPYC).", "Our DFT code, r²SCAN single point with density of states (6 atoms, 256 k-points, 2,048-point k-mesh for the density of states): 20 s on 4 vCPUs (AMD EPYC).", "Our DFT code, r²SCAN+SOC single point with density of states (6 atoms, 256 k-points, 2,048-point k-mesh for the density of states): 23 s on 16 vCPUs (AMD EPYC).", "Together these used 32 vCPU-minutes."]}}